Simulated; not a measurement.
{"material": "amorphous Si₅₃B₄₇ at 2.292 g/cm³", "family": "covalent amorphous films", "design": {"base": "B", "second": "Si", "second_percent": 53, "third": null, "third_percent": 0, "fourth": null, "fourth_percent": 0, "packing": 97}, "nominal_atomic_percent": {"B": 47.0, "Si": 53.0}, "method": "One cell of this glass, which learned potentials quenched from the melt and DFT then relaxed. One cell's values scatter about the glass's. Springs hindered gas molecules from forming while it was hot, and where there is Si they also hinder any O from bonding to C or H. The density is an input. So fast a quench leaves far more dangling bonds than a real film has, and the composition may really crystallise or unmix. VASP then calculated the cells in r²SCAN+rVV10 at one k-point, without spin. A cell counts as relaxed if no force is over 0.15 eV/Å. A learned potential proposes how the ions follow a strain or a field, and directions in which it slides are pinned. That can leave one cell's modulus a fifth too high. The moduli are Voigt's averages, an upper bound. Neighbours are counted within 0.4 Å of the sum of their covalent radii but not across four-membered rings, and their means are over the atoms other than hydrogen. The mean bond length averages each kind of bond's median, and leaves out bonds to hydrogen. The formation energy is from the elements' crystals and molecules, whose runs had their own cutoff and k-meshes, with no correction. The electrons' responses are plain r²SCAN's. The spectrum is of independent electrons on a finer mesh, with the empty bands raised by HSE06's shift. The index is at 633 nm, from ε∞ in a finite field, with that spectrum's dispersion. A defect's absorption can pull a cell's index below √ε∞.", "check_against_measurements": {"summary": "Against measurements on deposited films, at their measured densities, this method's mean error, and its root-mean-square error in a change, were: Young's modulus 15% high and 31% (9 cases, and 4 with no value); index 31% high and 76% (10 cases, and 7 with no value); dielectric constant κ 4% low and 23% (13 cases, and 1 with no value). Over amorphous materials of all sorts, they were 1% high and 2% for 50 bond lengths, and 1% high and 13% for 53 coordination numbers. The index did no better than predicting no change. No formation energy or thermal conductivity was compared.", "properties": {"Young's modulus": {"bar": "missed, with an error in a change of 31%, against a bar of 22% and 143% for predicting no change", "least_change_taken_as_resolved": "37%"}, "dielectric constant κ": {"bar": "missed, with an error in a change of 23%, against a bar of 15% and 40% for predicting no change", "least_change_taken_as_resolved": "27%"}, "mean bond length": {"bar": "missed, with an error in a change of 2.7% among films, against a bar of 2% and 22% for predicting no change", "least_change_taken_as_resolved": "4%"}, "mean coordination number": {"bar": "missed, with an error in a change of 13% (15% among films), against a bar of 10% and 69% for predicting no change", "least_change_taken_as_resolved": "17%"}}, "failed": {"refractive index": "an error in a change of 76%, against a bar of 3.5% and 18% for predicting no change"}}, "atoms_in_the_cell": {"B": 46, "Si": 52}, "density_g_per_cm3": 2.292, "youngs_modulus_gpa": 153.668, "mean_coordination": 4.776, "mean_bond_length_angstrom": 2.06, "formation_energy_ev_per_atom": 0.263, "pressure_gpa": -4.816, "bulk_modulus_gpa": 78.259, "shear_modulus_gpa": 65.517, "hse06_gap_between_levels_at_gamma_ev": 0.804, "failures": ["It gave no response to a field. Its ε∞ was very uneven or far too large, as a level in the gap can make it, and is left out."], "structure_from_the_learned_potential": {"cubic_cell_side_angstrom": 11.235, "positions_angstrom": {"B": [[3.56, 6.269, 10.08], [5.98, 10.67, 9.873], [1.35, 2.127, 2.257], [4.807, 9.406, 10.476], [9.457, 2.144, 9.453], [3.628, 6.48, 8.393], [8.993, 10.971, 7.234], [8.578, 4.979, 8.966], [6.679, 0.178, 0.555], [9.87, 4.217, 0.214], [8.013, 9.532, 6.99], [7.649, 10.432, 10.519], [6.537, 9.014, 10.153], [8.284, 4.581, 10.769], [8.527, 8.77, 5.484], [10.87, 3.148, 8.953], [5.354, 9.285, 2.166], [10.341, 4.897, 8.692], [9.356, 3.485, 8.149], [10.225, 11.049, 5.891], [9.771, 9.47, 6.595], [11.097, 4.422, 10.196], [2.653, 1.209, 2.896], [6.75, 10.436, 2.288], [6.952, 8.798, 1.639], [7.863, 8.75, 0.065], [3.049, 4.921, 9.176], [10.318, 3.95, 4.957], [4.231, 9.83, 0.89], [8.81, 0.887, 5.864], [2.012, 0.867, 1.201], [9.92, 9.603, 4.822], [7.992, 10.213, 1.046], [4.82, 11.14, 11.11], [10.537, 2.744, 10.714], [9.669, 5.55, 10.267], [2.265, 5.607, 7.7], [9.52, 0.033, 4.285], [2.649, 3.882, 7.82], [1.323, 1.72, 3.983], [9.75, 3.418, 3.42], [7.063, 9.664, 5.558], [5.254, 11.095, 1.638], [8.792, 2.866, 10.968], [7.365, 11.118, 6.543], [5.385, 8.428, 0.602]], "Si": [[4.289, 8.226, 3.731], [5.303, 6.983, 7.31], [10.564, 4.659, 2.063], [2.076, 9.085, 3.64], [10.552, 1.569, 3.221], [10.156, 6.946, 2.308], [3.28, 8.35, 9.475], [0.16, 9.107, 0.48], [7.877, 7.082, 1.92], [8.415, 6.786, 5.556], [7.832, 3.254, 2.807], [5.845, 0.286, 7.901], [11.23, 8.622, 7.776], [5.724, 2.595, 8.202], [4.204, 6.757, 0.667], [4.59, 1.575, 2.537], [7.358, 2.04, 0.856], [1.637, 5.135, 10.793], [2.535, 11.193, 4.661], [5.197, 3.43, 0.823], [8.975, 2.938, 6.223], [2.256, 10.067, 1.495], [6.345, 5.624, 5.547], [9.948, 10.728, 1.562], [1.762, 0.345, 9.047], [0.979, 3.298, 5.254], [4.318, 5.812, 4.294], [11.141, 10.207, 9.641], [7.683, 3.178, 9.295], [3.216, 1.144, 10.762], [7.112, 4.93, 1.179], [4.091, 3.229, 9.826], [0.041, 1.325, 0.77], [5.271, 8.844, 5.746], [1.234, 2.399, 7.877], [0.273, 6.21, 7.585], [1.663, 4.135, 1.749], [3.992, 10.603, 6.56], [9.13, 0.13, 9.235], [3.863, 4.948, 2.151], [7.053, 8.362, 8.356], [0.744, 0.847, 5.89], [10.593, 5.964, 5.395], [6.246, 2.094, 4.134], [9.549, 7.464, 11.207], [7.757, 6.311, 7.759], [7.429, 11.222, 4.241], [1.991, 7.449, 0.065], [2.195, 9.635, 7.791], [11.142, 8.099, 4.121], [2.828, 4.646, 5.946], [6.599, 3.363, 6.081]]}}, "structure_relaxed_by_dft": {"cubic_cell_side_angstrom": 11.235, "positions_angstrom": {"B": [[3.57, 6.248, 10.068], [5.949, 10.665, 9.845], [1.362, 2.137, 2.286], [4.775, 9.424, 10.481], [9.453, 2.125, 9.454], [3.658, 6.481, 8.367], [8.978, 11.003, 7.204], [8.586, 4.991, 8.976], [6.672, 0.161, 0.538], [9.856, 4.18, 0.267], [8.019, 9.553, 7.002], [7.602, 10.412, 10.499], [6.489, 8.997, 10.14], [8.274, 4.575, 10.796], [8.491, 8.762, 5.502], [10.884, 3.133, 8.963], [5.341, 9.286, 2.172], [10.352, 4.915, 8.717], [9.395, 3.518, 8.085], [10.237, 11.072, 5.899], [9.764, 9.471, 6.558], [11.095, 4.407, 10.232], [2.65, 1.128, 2.881], [6.761, 10.408, 2.313], [6.961, 8.77, 1.663], [7.804, 8.742, 0.047], [3.034, 4.925, 9.137], [10.677, 4.219, 4.657], [4.239, 9.844, 0.899], [8.83, 0.876, 5.798], [2.001, 0.885, 1.199], [9.917, 9.651, 4.779], [7.965, 10.187, 1.035], [4.82, 11.14, 11.116], [10.524, 2.722, 10.735], [9.659, 5.535, 10.314], [2.27, 5.635, 7.658], [9.523, 0.022, 4.281], [2.657, 3.875, 7.785], [1.325, 1.676, 4.002], [9.648, 3.284, 3.658], [7.047, 9.631, 5.562], [5.277, 11.092, 1.648], [8.762, 2.852, 10.959], [7.325, 11.093, 6.535], [5.463, 8.423, 0.564]], "Si": [[4.259, 8.218, 3.718], [5.368, 6.967, 7.312], [10.542, 4.672, 2.215], [2.059, 9.097, 3.656], [10.555, 1.523, 3.273], [10.088, 6.95, 2.323], [3.255, 8.373, 9.469], [0.134, 8.994, 0.408], [7.817, 7.045, 2.15], [8.439, 6.762, 5.516], [7.787, 3.244, 2.843], [5.806, 0.287, 7.886], [11.202, 8.63, 7.77], [5.732, 2.605, 8.216], [4.189, 6.775, 0.672], [4.578, 1.551, 2.574], [7.358, 2.012, 0.887], [1.636, 5.131, 10.821], [2.502, 11.164, 4.723], [5.215, 3.461, 0.809], [8.88, 2.916, 6.101], [2.294, 10.137, 1.547], [6.336, 5.651, 5.522], [9.962, 10.654, 1.35], [1.738, 0.337, 9.105], [1.199, 3.358, 5.083], [4.355, 5.826, 4.268], [11.099, 10.216, 9.645], [7.717, 3.189, 9.257], [3.213, 1.142, 10.758], [7.11, 4.92, 1.244], [4.11, 3.22, 9.858], [0.016, 1.338, 0.83], [5.244, 8.816, 5.737], [1.247, 2.362, 7.906], [0.296, 6.226, 7.615], [1.639, 4.132, 1.791], [3.974, 10.578, 6.548], [9.092, 0.121, 9.216], [3.833, 4.957, 2.165], [7.115, 8.364, 8.373], [0.731, 0.945, 5.908], [10.685, 6.117, 5.361], [6.213, 2.073, 4.168], [9.489, 7.435, 11.217], [7.855, 6.371, 7.771], [7.418, 11.21, 4.231], [1.973, 7.466, 0.06], [2.167, 9.655, 7.797], [11.136, 8.158, 4.072], [2.999, 4.609, 5.942], [6.52, 3.4, 6.073]]}}, "run_times": ["melt and quenches on learned NEPs in LAMMPS, and an anneal on PET-MAD-S 1.6, 6 runs (98 to 102 atoms): 4,352 to 4,834 s each on 4 vCPUs (AMD EPYC).", "r²SCAN+rVV10 relaxation in VASP, 6 runs (98 to 102 atoms): 378 to 835 s each on 16 vCPUs (AMD EPYC).", "r²SCAN response to a field in VASP, with no result, 2 runs: 32 to 2,284 s each on 16 vCPUs (AMD EPYC, Intel Xeon).", "r²SCAN+rVV10 elastic constants in VASP, 6 runs (98 to 102 atoms): 551 to 1,012 s each on 16 vCPUs (AMD EPYC, Intel Xeon).", "HSE06 levels in VASP, 4 runs (98 to 102 atoms): 63 to 81 s each on 16 vCPUs (AMD EPYC, Intel Xeon).", "r²SCAN optical spectrum in VASP, 4 runs (98 to 102 atoms): 220 to 437 s each on 16 vCPUs (AMD EPYC, Intel Xeon).", "r²SCAN response to a field in VASP, 2 runs (98 to 102 atoms): 1,134 to 2,135 s each on 16 vCPUs (AMD EPYC, Intel Xeon).", "r²SCAN+rVV10 force constants in VASP, 2 runs (98 to 102 atoms): 586 to 591 s each on 16 vCPUs (AMD EPYC, Intel Xeon)."]}